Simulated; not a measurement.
{"formula": "Ba2GaAl7", "space_group": "P-4m2", "property": "plasma frequency and Fermi velocity", "method": {"name": "r²SCAN", "program": "The DFT code and BoltzTraP2 26.3.1", "known_error": "In our tests on 28 metals, its plasma frequencies missed the measured ones by 13% in the median and were mostly too high, most of all in the magnets Fe and FeSn, at 1.7 and 2.6 times the measured."}, "notes": ["The sums over the Fermi surface are at 300 K, without spin–orbit coupling. The plasma frequency is Drude's, unscreened. All electrons are taken to have one mean free path λ, which isn't calculated. Correlations that make electrons heavier are left out."], "caution": "Some of these results are doubtful; see the notes after them.", "values": {"plasma_frequency_eV": 3.56, "rms_fermi_velocity_1e5_m_per_s": 7.18, "resistivity_times_mean_free_path_1e-16_ohm_m2": 30.0, "lowest_plasma_frequency_eV": 1.92, "highest_plasma_frequency_eV": 4.14, "resistivity_times_mean_free_path_along_best_axis_1e-16_ohm_m2": 22.8, "resistivity_times_mean_free_path_along_worst_axis_1e-16_ohm_m2": 80.5}, "structure": {"cell": {"a": 4.574, "c": 11.247}, "sites": [["Ba", "2g", 0, 0.5, 0.2479], ["Ga", "1a", 0, 0, 0], ["Al", "1b", 0.5, 0.5, 0], ["Al", "1c", 0.5, 0.5, 0.5], ["Al", "1d", 0, 0, 0.5], ["Al", "2g", 0, 0.5, 0.6319], ["Al", "2g", 0, 0.5, 0.872]], "relaxed_in": "r²SCAN", "starting_structure": "a calculated one from the Alexandria database"}, "ground_state": {"method": "r²SCAN", "program": "dft", "energy_above_hull_meV_per_atom": 16, "magnetic_order": "none"}, "notes_on_the_results": {"notes": ["The plasma frequency is 4.14 eV in the ab plane and 1.92 along c, with a root mean square of 3.56. On their own k-mesh, these sums have 0.22 states per eV and atom at the Fermi level.", "The resistivity times λ is 22.8 × 10⁻¹⁶ Ω m² in the ab plane and 80.5 along c, with a harmonic mean of 30.0.", "These figures aren't quite converged: between the two densest k-meshes that were used, the lowest, the middle and the highest plasma frequency differ by 0.02, 0.17 and 0.17 eV, and their root mean square by 4%.", "A check of the slopes at some points suggests that the interpolation makes the plasma frequency about 3% too low."]}, "run_times": {"this_property": ["r²SCAN single point with band energies (10 atoms, 196 k-points, bands at 40 k-points): 17 s on 4 vCPUs (AMD EPYC).", "r²SCAN single point with band energies, 17 runs (10 atoms, 196 k-points): from 7 s (bands at 93 k-points) to 43 s (bands at 1,964 k-points) on 16 vCPUs (AMD EPYC), summing to 6.8 min.", "BoltzTraP2, band interpolation and Boltzmann transport, 5 runs (10 atoms, 5 bands): from 4 s (40 irreducible k-points) to 16 s (1,440 irreducible k-points) on 4 vCPUs (AMD EPYC), summing to 33 s.", "BoltzTraP2, band interpolation and Boltzmann transport, 2 runs (10 atoms, 5 bands): 87 s (3,927 irreducible k-points) and 11 min (10,800 irreducible k-points) on 32 vCPUs (AMD EPYC).", "Together these used 8.3 vCPU-hours."]}}